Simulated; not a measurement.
{"formula": "PdSe2Br6", "space_group": "P-1", "property": "effective masses", "method": {"name": "r²SCAN+rVV10 without spin–orbit coupling or phonons, as the bare bands' conductivity masses, averaged over each edge's carriers at 300 K", "program": "The DFT code and BoltzTraP2 26.3.1", "known_error": "We have no test on crystals of molecules, whose masses depend strongly on the functional, and whose real carriers often hop as small polarons."}, "notes": ["A carrier's mass is the harmonic mean over directions.", "The distance to the next band is the least at one k-point, among the states within 0.1 eV of the edge.", "Coordinates of k are in the reciprocal axes of the conventional cell."], "caution": "Some of these results are doubtful; see the notes after them.", "values": {"electron_mass_mₑ": 1.8, "electron_masses_by_direction_mₑ": {"at 12° from c": 0.93, "at 30° from [111]": 2.8, "at 14° from [1−10]": 4.4}, "electron_density_of_states_mass_mₑ": 4.0, "effective_density_of_conduction_states_at_300_K_per_cm3": 2e+20, "conduction_bottom_at": "near k = (−0.02, 0.24, 0.01)", "distance_to_the_next_conduction_band_eV": 0.41, "hole_mass_mₑ": 2.0, "hole_masses_by_direction_mₑ": {"at 22° from a": 0.84, "at 7° from [110]": 3.4, "at 2° from the normal to the ab plane": 23}, "hole_density_of_states_mass_mₑ": 5.8, "effective_density_of_valence_states_at_300_K_per_cm3": 3.5e+20, "valence_top_at": "zone-boundary point k = (0, 0.5, 0)", "distance_to_the_next_valence_band_eV": 0.03}, "structure": {"cell": {"a": 4.415, "b": 7.297, "c": 8.862, "alpha": 105.31, "beta": 98.14, "gamma": 93.31}, "sites": [["Pd", "1a", 0, 0, 0], ["Se", "2i", 0.339, 0.2281, 0.2129], ["Br", "2i", 0.0838, 0.5031, 0.2107], ["Br", "2i", 0.249, 0.191, 0.4569], ["Br", "2i", 0.3176, 0.146, 0.8478]], "relaxed_in": "r²SCAN+rVV10", "starting_structure": "a calculated one from the Materials Project"}, "ground_state": {"method": "r²SCAN+rVV10", "program": "dft", "energy_above_hull_meV_per_atom": 4, "magnetic_order": "none"}, "notes_on_the_results": {"notes": ["HSE06 puts the valence top near k = (−0.44, 0.16, 0.36), so the holes' masses may differ from these.", "The remaining notes are on the crystal's structure and ground state.", "In our tests on crystals of molecules, so narrow a gap in r²SCAN+rVV10 was typically 25 to 40% narrower than HSE06's."]}, "run_times": {"this_property": ["r²SCAN+rVV10 single point with band energies, 5 runs (9 atoms, 45 k-points): from 9 s (bands at 266 k-points) to 22 s (bands at 320 k-points) on 16 vCPUs (AMD EPYC), summing to 64 s.", "r²SCAN+rVV10 single point with band energies (9 atoms, 45 k-points, bands at 1 k-point): 10 s on 4 vCPUs (AMD EPYC).", "BoltzTraP2, band interpolation and Boltzmann transport (9 atoms, 5 bands, 614 irreducible k-points): 6 s on 4 vCPUs (Intel Xeon).", "Together these used 18 vCPU-minutes."]}}